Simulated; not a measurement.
{"formula": "W2MoSe6", "space_group": "P3m1", "property": "Raman spectrum", "method": {"name": "harmonic modes at Γ, from force constants by displacements in r²SCAN+rVV10, and Born charges and Raman tensors by perturbation theory in r²SCAN, with Placzek's formula for a powder's areas at 532 nm and 300 K, off resonance", "program": "The DFT code, with our own scripts for the modes, their symmetries and their areas", "known_error": "In our tests on 40 insulators, half of 110 measured Raman lines were met within 1.4%, and nine in ten within 7%; the line of largest area was the one that is measured strongest in 8 of 10 crystals (whose spectra we took from memory), and no efficiency was set against a measured one."}, "notes": ["Strongest means of largest area. Widths aren't calculated, and a narrow line may stand taller.", "Only a few kinds of bond are examined in naming a mode's motion, so it may also stretch others.", "Polar modes are given at their transverse frequencies, with only the Raman area that is scattered within about 15 cm⁻¹ of those. Their longitudinal and oblique waves scatter at other frequencies, and are left out of the lines, the total and the shares.", "Stability away from Γ wasn't calculated.", "The values leave out spin–orbit coupling.", "The remaining notes are on the crystal's structure and ground state.", "The gap in r²SCAN+rVV10 is typically 20 to 30% too narrow, by our tests."], "caution": "Some of these results are doubtful; see the notes after them.", "structure": {"cell": {"a": 3.301, "c": 20.304}, "sites": [["W", "1a", 0, 0, 0], ["W", "1b", "1/3", "2/3", 0.3237], ["Mo", "1a", 0, 0, 0.6469], ["Se", "1a", 0, 0, 0.2417], ["Se", "1a", 0, 0, 0.4057], ["Se", "1b", "1/3", "2/3", 0.082], ["Se", "1b", "1/3", "2/3", 0.5652], ["Se", "1b", "1/3", "2/3", 0.7286], ["Se", "1b", "1/3", "2/3", 0.918]], "relaxed_in": "r²SCAN+rVV10", "starting_structure": "a calculated one from the Alexandria database"}, "values": {"lines_allowed_by_symmetry": 16, "strongest_line_cm-1": 254, "strongest_line_percent_of_area": 52, "strongest_line_efficiency_1e-9_per_cm_per_sr": 1700, "total_efficiency_1e-9_per_cm_per_sr": 3200, "lines": [{"frequency_cm-1": 5, "symmetry": "E", "area_percent_of_strongest": null, "kinetic_energy_and_motion": "Se 55%, W 26%, Mo 19%"}, {"frequency_cm-1": 19, "symmetry": "E", "area_percent_of_strongest": null, "kinetic_energy_and_motion": "Se 49%, W 42%"}, {"frequency_cm-1": 30, "symmetry": "A1", "area_percent_of_strongest": null, "kinetic_energy_and_motion": "Se 49%, W 42%"}, {"frequency_cm-1": 34, "symmetry": "A1", "area_percent_of_strongest": null, "kinetic_energy_and_motion": "Se 54%, W 27%, Mo 19%"}, {"frequency_cm-1": 169, "symmetry": "E", "area_percent_of_strongest": "<1", "kinetic_energy_and_motion": "Se 100%"}, {"frequency_cm-1": 175, "symmetry": "E", "area_percent_of_strongest": "<1", "kinetic_energy_and_motion": "Se 100%"}, {"frequency_cm-1": 175, "symmetry": "E", "area_percent_of_strongest": "<1", "kinetic_energy_and_motion": "Se 100%"}, {"frequency_cm-1": 245, "symmetry": "A1", "area_percent_of_strongest": 34, "kinetic_energy_and_motion": "Se 100%; stretches Mo–Se"}, {"frequency_cm-1": 248, "symmetry": "E", "area_percent_of_strongest": 24, "kinetic_energy_and_motion": "Se 54%, W 46%; stretches W–Se"}, {"frequency_cm-1": 248, "symmetry": "E", "area_percent_of_strongest": 14, "kinetic_energy_and_motion": "Se 54%, W 46%; stretches W–Se"}, {"frequency_cm-1": 252, "symmetry": "A1", "area_percent_of_strongest": "<1", "kinetic_energy_and_motion": "Se 100%; stretches W–Se"}, {"frequency_cm-1": 254, "symmetry": "A1", "area_percent_of_strongest": 100, "kinetic_energy_and_motion": "Se 100%; stretches W–Se"}, {"frequency_cm-1": 287, "symmetry": "E", "area_percent_of_strongest": 18, "kinetic_energy_and_motion": "Mo 62%, Se 38%; stretches Mo–Se"}, {"frequency_cm-1": 308, "symmetry": "A1", "area_percent_of_strongest": "<1", "kinetic_energy_and_motion": "Se 54%, W 46%; stretches W–Se"}, {"frequency_cm-1": 310, "symmetry": "A1", "area_percent_of_strongest": "<1", "kinetic_energy_and_motion": "Se 54%, W 46%; stretches W–Se"}, {"frequency_cm-1": 355, "symmetry": "A1", "area_percent_of_strongest": "<1", "kinetic_energy_and_motion": "Mo 62%, Se 38%; stretches Mo–Se"}], "optical_modes_by_where_symmetry_allows_them": {"Raman and infrared": "8A1 + 8E"}, "mean_electronic_permittivity": 11.51}, "ground_state": {"method": "r²SCAN+rVV10", "program": "dft", "energy_above_hull_meV_per_atom": 11, "magnetic_order": "none"}, "notes_on_the_results": {"notes": ["Its lines under 50 cm⁻¹ aren't counted among the strongest, in the shares or in the efficiencies. They lie close to the laser's own line, and their areas go nearly as the inverse square of an unsure frequency. As calculated, and in percent of the strongest line above 50 cm⁻¹, those areas are 76 at 5, 14 at 19, 7 at 30 and 2 at 34 cm⁻¹.", "In the vibration at 254 cm⁻¹, with the largest move of an atom taken as 0.1 Å, the first-order changes of length include +0.06 to +0.07 Å for W–Se (2.53 Å long).", "For the three strongest lines above 50 cm⁻¹, the sites with at least 15% of the kinetic energy are: Se2 (28%), Se1 (28%), Se6 (21%) and Se3 (21%) in the A1 line at 254 cm⁻¹; Se4 (49%) and Se5 (49%) in the A1 line at 245 cm⁻¹; W2 (46%), Se1 (27%) and Se2 (27%) in the E line at 248 cm⁻¹. An element's sites are numbered in the structure's order.", "With a least direct gap of only 1.34 eV in r²SCAN+rVV10, the Raman strengths are rough, and in our test a gap of 1.2 eV gave ZnO the wrong strongest line. They grow fast as a gap narrows, so any error in the gap shows in them, and a laser of 2.33 eV that is near the real gap, or above it, gives other strengths, by resonance.", "The lowest frequency is too near zero to tell whether the crystal would distort, since for such a vibration a real one under 20 cm⁻¹ can't be told from an imaginary one.", "The remaining notes are on the crystal's structure and ground state.", "In a separate calculation of its elastic constants at 0 K, a strain lowered the structure's energy, so it came out mechanically unstable. These values are for it undistorted.", "The crystal lies 11 meV per atom above another structure of this formula, one from our own calculations in space group Cmcm."]}, "run_times": {"this_property": ["r²SCAN+rVV10 finite-difference Γ-point phonons with their ground state (9 atoms, 144 k-points): 47 s on 16 vCPUs (AMD EPYC).", "r²SCAN DFPT permittivity and Born charges with their ground state (9 atoms, 144 k-points, further k-points of its own for the field's response): 27 s on 16 vCPUs (AMD EPYC).", "r²SCAN DFPT Raman tensors and χ⁽²⁾ with their ground state (9 atoms, 98 k-points, 507-point k-mesh for the density and further k-points of its own for the field's response): 5.2 min on 16 vCPUs (Intel Xeon).", "Together these used 1.7 vCPU-hours."]}}